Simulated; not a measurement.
{"material": "amorphous Ca₂La₂O₅ on GaN", "family": "amorphous insulators on GaN and silicon carbide", "design": {"channel": "GaN", "host": "La", "guest": "Ca", "share": 0.5, "nitrogen": 0}, "what": "one cell of amorphous Ca₂La₂O₅", "formula": "Ca22La22O55", "method": "Quenched from the melt with the learned potential PET-MAD, which also gave the vibrations, and relaxed with its cell in r²SCAN (our DFT code). The gap with vibrations is from one snapshot, so its difference from the gap at rest is noisy. A gap is at Γ. It passes over one filled level for every 20 anions, and up to as many empty ones that are spread over fewer than ten atoms. The optical permittivity is from r²SCAN in VASP.", "check_against_measurements": {"summary": "Barriers for holes were compared with 18 photoemission values from three groups, mostly of simple oxides on GaN. A change of insulator within one group's values was 0.63 eV off, against 1.03 eV for predicting no change, but among the metal oxides alone it was hardly better than predicting no change. Barriers for electrons failed the same check (1.6 eV off, no better than no change), and oxynitrides, the interface's own dipole and the other properties are unchecked.", "properties": {"barrier for holes": {"bar": "missed, with an error in a change of 0.63 eV, where 0.5 was allowed and predicting no change gives 1.03", "least_change_taken_as_resolved": "0.65 eV"}}, "failed": {"barrier for electrons": "an error in a change of 1.63 eV, against a bar of 0.50 and 1.60 for predicting no change"}}, "known_limit": "Against 12 measured cases on GaN and SiC, ten of this method's conduction edges were within about 0.8 eV, as often high as low. MgO's was about 3 eV too low, and that of an oxide of Al and Ti 1.5 eV too high. So a change in the barrier for electrons between insulators was no better than predicting none.", "caveats": ["By our own rule, a cell is partly crystallised if its cations' strongest Bragg peak is over half a perfect crystal's. Glassy ones have 0.15 to 0.4 of it, and some lie between.", "The hybrid's gaps of these glasses can miss those of real films by about 2 eV either way. Silica's is 9.9 eV against a measured 8.9 (Afanas'ev and Stesmans, 2000), and MgO's barriers on GaN are 2.3 eV for holes and 0.1 for electrons, against a measured 1.2 and 2.8 (Supardan and colleagues, 2019)."], "quench_ps": 13.8, "partly_crystallised": false, "density_g_cm3": 4.395, "optical_permittivity_zz": 3.566, "gap_ev": {"r2scan": 3.42, "hse06": 4.398, "dielectric_dependent_pbe0": 5.385, "dielectric_dependent_pbe0_with_vibrations": 5.279}, "cations": {"Ca": {"anions_around": 4.909, "median_bond_angstrom": 2.31}, "La": {"anions_around": 5.636, "median_bond_angstrom": 2.417}}, "largest_force_left_ev_angstrom": 0.043, "structure_from_learned_potential": {"lattice_angstrom": [[12.198, 0.0, 0.0], [0.0, 12.198, 0.0], [0.0, 0.0, 12.198]], "sites_fractional": [["O", 0.3275, 0.0954, 0.3996], ["Ca", 0.8171, 0.7831, 0.7039], ["Ca", 0.6402, 0.0793, 0.256], ["Ca", 0.1681, 0.1953, 0.4711], ["O", 0.8197, 0.4242, 0.5571], ["O", 0.6211, 0.8467, 0.967], ["La", 0.1891, 0.8188, 0.4573], ["Ca", 0.1439, 0.4953, 0.3467], ["Ca", 0.9635, 0.017, 0.4296], ["La", 0.4509, 0.8553, 0.0729], ["O", 0.4853, 0.4096, 0.136], ["O", 0.6669, 0.2359, 0.5924], ["Ca", 0.7955, 0.5235, 0.7213], ["La", 0.3135, 0.6838, 0.8594], ["O", 0.5354, 0.2929, 0.3627], ["O", 0.787, 0.7411, 0.3857], ["O", 0.2714, 0.5336, 0.221], ["O", 0.7109, 0.4932, 0.3494], ["Ca", 0.3711, 0.362, 0.2775], ["O", 0.3801, 0.6045, 0.6956], ["La", 0.8711, 0.5763, 0.4492], ["Ca", 0.1581, 0.5679, 0.0746], ["O", 0.278, 0.4956, 0.9553], ["O", 0.9138, 0.8834, 0.841], ["O", 0.3856, 0.8663, 0.8431], ["La", 0.1567, 0.8214, 0.1594], ["O", 0.0185, 0.698, 0.0947], ["La", 0.657, 0.3676, 0.2], ["O", 0.6265, 0.5562, 0.6477], ["Ca", 0.9083, 0.1129, 0.1857], ["O", 0.0205, 0.4367, 0.0236], ["O", 0.1345, 0.8416, 0.6368], ["La", 0.3508, 0.2466, 0.749], ["O", 0.4663, 0.0911, 0.7199], ["La", 0.6355, 0.6622, 0.2972], ["O", 0.8705, 0.919, 0.5687], ["O", 0.5796, 0.0385, 0.4265], ["Ca", 0.1229, 0.278, 0.0459], ["O", 0.8105, 0.9932, 0.3159], ["La", 0.5023, 0.7092, 0.5811], ["O", 0.2445, 0.3574, 0.4198], ["La", 0.5617, 0.9302, 0.7947], ["La", 0.2425, 0.0932, 0.2309], ["O", 0.002, 0.1423, 0.581], ["La", 0.2815, 0.9603, 0.7017], ["O", 0.4838, 0.3192, 0.8657], ["Ca", 0.0973, 0.1879, 0.7431], ["O", 0.9768, 0.1781, 0.0224], ["O", 0.7434, 0.2051, 0.1604], ["Ca", 0.4361, 0.9289, 0.3734], ["O", 0.1845, 0.9844, 0.0849], ["O", 0.6927, 0.0603, 0.8461], ["La", 0.6215, 0.2183, 0.7792], ["O", 0.4687, 0.5621, 0.442], ["O", 0.976, 0.5338, 0.304], ["O", 0.2045, 0.6319, 0.4626], ["O", 0.2853, 0.7247, 0.0501], ["O", 0.4507, 0.3554, 0.6244], ["O", 0.7656, 0.6912, 0.1491], ["Ca", 0.5088, 0.4908, 0.7782], ["O", 0.2464, 0.148, 0.6321], ["O", 0.7593, 0.4576, 0.0588], ["O", 0.3611, 0.86, 0.5476], ["O", 0.5543, 0.7883, 0.4125], ["O", 0.0476, 0.8635, 0.3303], ["Ca", 0.0957, 0.6509, 0.6504], ["La", 0.6726, 0.651, 0.9859], ["Ca", 0.4085, 0.5678, 0.0798], ["La", 0.6178, 0.4182, 0.5074], ["O", 0.4895, 0.9834, 0.1938], ["Ca", 0.3714, 0.3362, 0.0076], ["La", 0.8601, 0.3239, 0.9588], ["O", 0.1293, 0.0242, 0.8034], ["Ca", 0.7833, 0.9473, 0.9571], ["O", 0.4985, 0.6986, 0.1707], ["Ca", 0.902, 0.5498, 0.139], ["O", 0.9718, 0.3187, 0.79], ["Ca", 0.3663, 0.6598, 0.3167], ["La", 0.883, 0.8237, 0.2304], ["O", 0.7509, 0.3542, 0.8], ["Ca", 0.9692, 0.7234, 0.9145], ["O", 0.1567, 0.4661, 0.657], ["La", 0.7102, 0.9043, 0.4757], ["O", 0.2743, 0.2582, 0.149], ["O", 0.1175, 0.645, 0.837], ["O", 0.6411, 0.8301, 0.6545], ["O", 0.0722, 0.1258, 0.3129], ["La", 0.3136, 0.4807, 0.554], ["O", 0.8051, 0.6561, 0.8561], ["O", 0.9108, 0.9481, 0.0897], ["O", 0.9156, 0.643, 0.6279], ["Ca", 0.0434, 0.0105, 0.9658], ["La", 0.1182, 0.4475, 0.8356], ["Ca", 0.9984, 0.9555, 0.6927], ["O", 0.4968, 0.6129, 0.9194], ["La", 0.857, 0.2656, 0.6336], ["O", 0.2127, 0.2769, 0.8785], ["O", 0.296, 0.8307, 0.2917], ["La", 0.4782, 0.1707, 0.5001]]}, "structure_after_r2scan": {"lattice_angstrom": [[12.19, 0.27, 0.029], [0.27, 12.227, 0.061], [0.029, 0.061, 12.219]], "sites_fractional": [["O", 0.3286, 0.0939, 0.4003], ["Ca", 0.8143, 0.7853, 0.7066], ["Ca", 0.628, 0.0835, 0.2604], ["Ca", 0.1693, 0.1962, 0.4663], ["O", 0.8182, 0.423, 0.5552], ["O", 0.6183, 0.8505, 0.9649], ["La", 0.1897, 0.8035, 0.4562], ["Ca", 0.1472, 0.5022, 0.3494], ["Ca", 0.9666, 0.0157, 0.4285], ["La", 0.4477, 0.8608, 0.0677], ["O", 0.485, 0.4089, 0.1371], ["O", 0.6714, 0.2351, 0.5893], ["Ca", 0.7922, 0.5219, 0.7197], ["La", 0.3127, 0.6869, 0.8564], ["O", 0.5364, 0.2894, 0.363], ["O", 0.7955, 0.7402, 0.3786], ["O", 0.2776, 0.5444, 0.2283], ["O", 0.7086, 0.495, 0.3483], ["Ca", 0.373, 0.3659, 0.2816], ["O", 0.3733, 0.6006, 0.6955], ["La", 0.8751, 0.5701, 0.4487], ["Ca", 0.1647, 0.5712, 0.0816], ["O", 0.2821, 0.5005, 0.9575], ["O", 0.911, 0.88, 0.8369], ["O", 0.3834, 0.8679, 0.8361], ["La", 0.1613, 0.8279, 0.1581], ["O", 0.0265, 0.7022, 0.0999], ["La", 0.6566, 0.3669, 0.2012], ["O", 0.6209, 0.5503, 0.6474], ["Ca", 0.904, 0.1123, 0.1847], ["O", 0.0263, 0.4427, 0.0244], ["O", 0.1238, 0.8569, 0.6264], ["La", 0.3404, 0.2479, 0.7561], ["O", 0.4723, 0.0901, 0.7115], ["La", 0.6513, 0.6667, 0.2848], ["O", 0.8656, 0.9237, 0.5703], ["O", 0.5747, 0.0308, 0.4281], ["Ca", 0.118, 0.2795, 0.0647], ["O", 0.8118, 0.9917, 0.3155], ["La", 0.5016, 0.7014, 0.5801], ["O", 0.2443, 0.3596, 0.4214], ["La", 0.5591, 0.93, 0.788], ["La", 0.2563, 0.0927, 0.2284], ["O", 0.0022, 0.1451, 0.5789], ["La", 0.2742, 0.9637, 0.6931], ["O", 0.4779, 0.3143, 0.8676], ["Ca", 0.1015, 0.2064, 0.7296], ["O", 0.9716, 0.1872, 0.0256], ["O", 0.7352, 0.2007, 0.1666], ["Ca", 0.4328, 0.9251, 0.3779], ["O", 0.1968, 0.9883, 0.0796], ["O", 0.6892, 0.0559, 0.8415], ["La", 0.6161, 0.2165, 0.7748], ["O", 0.455, 0.5556, 0.4495], ["O", 0.9784, 0.529, 0.3007], ["O", 0.1635, 0.6173, 0.4956], ["O", 0.29, 0.7279, 0.0485], ["O", 0.4538, 0.3482, 0.6277], ["O", 0.7763, 0.702, 0.1382], ["Ca", 0.5063, 0.4837, 0.7791], ["O", 0.2548, 0.1425, 0.6247], ["O", 0.7605, 0.4639, 0.0647], ["O", 0.355, 0.8504, 0.5458], ["O", 0.5521, 0.777, 0.405], ["O", 0.0526, 0.8622, 0.3313], ["Ca", 0.075, 0.679, 0.6547], ["La", 0.6717, 0.6536, 0.9821], ["Ca", 0.4144, 0.5682, 0.0731], ["La", 0.6148, 0.4146, 0.5056], ["O", 0.4729, 0.9899, 0.1928], ["Ca", 0.3684, 0.333, 0.0124], ["La", 0.8617, 0.3339, 0.9531], ["O", 0.1216, 0.039, 0.797], ["Ca", 0.7827, 0.9488, 0.9573], ["O", 0.5103, 0.6966, 0.1568], ["Ca", 0.9069, 0.5519, 0.1372], ["O", 0.9706, 0.3357, 0.7872], ["Ca", 0.3904, 0.6619, 0.3067], ["La", 0.8914, 0.8264, 0.2272], ["O", 0.7435, 0.3512, 0.8002], ["Ca", 0.9675, 0.7249, 0.9213], ["O", 0.2042, 0.3776, 0.6891], ["La", 0.7124, 0.8985, 0.473], ["O", 0.2765, 0.2638, 0.1601], ["O", 0.1158, 0.6475, 0.8308], ["O", 0.6387, 0.8241, 0.6492], ["O", 0.0757, 0.1234, 0.3094], ["La", 0.3087, 0.4747, 0.5609], ["O", 0.8091, 0.6528, 0.8559], ["O", 0.9199, 0.9522, 0.0849], ["O", 0.9042, 0.6418, 0.6251], ["Ca", 0.052, 0.0246, 0.9654], ["La", 0.1244, 0.4483, 0.8447], ["Ca", 0.9886, 0.9706, 0.6939], ["O", 0.4986, 0.6133, 0.9127], ["La", 0.8531, 0.2641, 0.6344], ["O", 0.2131, 0.2767, 0.905], ["O", 0.2986, 0.8248, 0.293], ["La", 0.4718, 0.1679, 0.5064]]}, "run_times": ["r²SCAN and HSE06 on the channel's crystal in our DFT code (4 atoms): 11 s on 16 vCPUs (Intel Xeon).", "melt, quench and vibrations of the glass with PET-MAD, 6 runs (99 atoms): 1,906 to 2,664 s each on 4 vCPUs (AMD EPYC).", "r²SCAN relaxation of the glass in our DFT code, 6 runs (99 atoms): 201 to 595 s each on 16 vCPUs (AMD EPYC).", "levels of the glass in our DFT code, once with HSE06 and twice with dielectric-dependent PBE0, 6 runs (99 atoms): 333 to 953 s each on 16 vCPUs (AMD EPYC, Intel Xeon).", "melt and quench of the insulator on the channel with PET-MAD, 10 runs (285 atoms): 724 to 1,442 s each on 16 vCPUs (AMD EPYC, Intel Xeon).", "r²SCAN relaxation of the stack in our DFT code, 10 runs (375 atoms): 746 to 1,560 s each on 16 vCPUs (AMD EPYC, Intel Xeon)."]}